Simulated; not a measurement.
{"formula": "RbK(BF4)2", "space_group": "R-3m", "property": "effective masses", "method": {"name": "r²SCAN without spin–orbit coupling or phonons, as the bare bands' conductivity masses, averaged over each edge's carriers at 300 K", "program": "The DFT code and BoltzTraP2 26.3.1", "known_error": "We have no test on bands as narrow as its holes', whose masses depend strongly on the functional, and whose real carriers often hop as small polarons, while in our tests the electrons' masses of 12 semiconductors were 8% off HSE06's."}, "notes": ["A carrier's mass is the harmonic mean over directions.", "The distance to the next band is the least at one k-point, among the states within 0.1 eV of the edge.", "The remaining notes are on the crystal's structure and ground state.", "The gap of a halide in r²SCAN is typically 25 to 35% too narrow, by our tests."], "structure": {"cell": {"a": 5.346, "c": 21.01}, "sites": [["Rb", "3a", 0, 0, 0], ["K", "3b", 0, 0, 0.5], ["B", "6c", 0, 0, 0.2391], ["F", "6c", 0, 0, 0.1724], ["F", "18h", 0.1425, 0.8575, 0.2617]], "relaxed_in": "r²SCAN", "starting_structure": "a calculated one, made by putting other elements into a structure from the Materials Project or the Crystallography Open Database and relaxing it with the learned potential PET-OMat"}, "values": {"electron_mass_mₑ": 0.6, "electron_masses_by_direction_mₑ": {"in the ab plane": 0.6, "along c": 0.59}, "electron_density_of_states_mass_mₑ": 0.59, "effective_density_of_conduction_states_at_300_K_per_cm3": 1.1e+19, "conduction_bottom_at": "Γ", "distance_to_the_next_conduction_band_eV": 2.35, "hole_mass_mₑ": 12, "hole_masses_by_direction_mₑ": {"in the ab plane": 15, "along c": 8.3}, "hole_density_of_states_mass_mₑ": 21, "effective_density_of_valence_states_at_300_K_per_cm3": 2.3e+21, "valence_top_at": "Γ", "distance_to_the_next_valence_band_eV": 0.0}, "ground_state": {"method": "r²SCAN", "program": "dft", "energy_above_hull_meV_per_atom": 8, "magnetic_order": "none"}, "notes_on_the_results": {"notes": ["Two bands meet at the valence top, to within 5 meV.", "The remaining notes are on the crystal's structure and ground state.", "The crystal's relaxation began in space group R-3 with 12 atoms in the primitive cell, and ended within 0.03 Å of the higher symmetry of space group R-3m."]}, "run_times": {"this_property": ["r²SCAN single point with band energies, 3 runs (12 atoms, 108 k-points): from 8 s (bands at 1 k-point) to 15 s (bands at 64 k-points) on 4 vCPUs (Intel Xeon), summing to 36 s.", "r²SCAN single point with band energies, 3 runs (12 atoms, 108 k-points): from 6 s (bands at 182 k-points) to 10 s (bands at 320 k-points) on 16 vCPUs (Intel Xeon), summing to 24 s.", "BoltzTraP2, band interpolation and Boltzmann transport (12 atoms, 7 bands, 262 irreducible k-points): 10 s on 4 vCPUs (Intel Xeon).", "Together these used 9.5 vCPU-minutes."]}}